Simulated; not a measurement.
{"formula": "GdYC2I2", "space_group": "Cm", "property": "band gap", "method": {"name": "HSE06, without phonons or spin–orbit coupling", "program": "dft", "known_error": "In our tests HSE06 left no gap in two magnets that are measured to have one of about 1 eV or more."}, "notes": ["The calculation keeps the crystal's symmetry, so it could miss a gap that needs orbitals or charges to order, or atoms to pair.", "The remaining notes are on the crystal's structure and ground state.", "Without a U, r²SCAN+rVV10 can turn an insulating oxide or halide with moments into a metal."], "caution": "The crystal's structure or ground state is in some doubt; see the notes after the results.", "structure": {"cell": {"a": 7.276, "b": 3.914, "c": 10.493, "beta": 93.7}, "sites": [["Gd", "2a", 0, 0, 0], ["Y", "2a", 0.2899, 0, 0.2655], ["C", "2a", 0.5687, 0, 0.166], ["C", "2a", 0.7218, 0, 0.1048], ["I", "2a", 0.3185, 0, 0.7983], ["I", "2a", 0.9704, 0, 0.4648]], "relaxed_in": "r²SCAN+rVV10", "starting_structure": "a calculated one from the Open Quantum Materials Database"}, "values": {"band_gap_eV": 0.0}, "ground_state": {"method": "r²SCAN+rVV10", "program": "dft", "energy_above_hull_meV_per_atom": 0, "band_gap_eV": 0.0, "band_gap_with_spin_orbit_eV": 0.0, "magnetic_order": "antiferromagnetic"}, "notes_on_the_results": {"notes": ["The valence and conduction bands overlap, by at least 0.65 eV.", "The remaining notes are on the crystal's structure and ground state.", "r²SCAN+rVV10 can choose the wrong magnetic order in a metal."]}, "run_times": {"this_property": ["HSE06 single point with band energies (12 atoms, 70 k-points, bands at 11 k-points, spin-polarised): 2.6 min on 16 vCPUs (Intel Xeon).", "HSE06 single point with band energies (12 atoms, 70 k-points, bands at 11 k-points, spin-polarised): 94 s on 32 vCPUs (Intel Xeon).", "PBEsol+U single point, 2 runs (12 atoms, 8 k-points, spin-polarised): 9 s each on 4 vCPUs (Intel Xeon).", "PBEsol+U search for the lowest filling of the orbitals (12 atoms, 8 k-points, spin-polarised, light settings): 18 s on 4 vCPUs (Intel Xeon).", "Together these used 94 vCPU-minutes."]}}